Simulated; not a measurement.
{"formula": "KMnTiS3", "space_group": "P-1", "property": "orbital make-up of the electronic states", "method": {"name": "r²SCAN, with Löwdin's projections of the states", "program": "our DFT code", "known_error": "In our tests on 61 crystals, our DFT code and VASP agreed within 0.05 eV on a centre and 1 point on a share nine times in ten, but another choice of orbitals often changes a share by 10 to 60% of itself, and typically moves a centre by 0.1 eV, or by 0.3 for an early metal's d and 0.7 for a metal's p."}, "notes": ["Our DFT code projects the states on free atoms' orbitals, made orthogonal by Löwdin's method, and our own script averages over energy, so counts and shares are approximate.", "A shell's centre is the mean energy of the middle 80% of its filled states, over all its element's atoms, and its marks are the means around their 10% and 90% points. Its count includes its share of the bonds, so a formally empty shell has one too.", "Energies are from the valence-band top, and states are counted down to −12 eV, or −17 for K 3p, Ti 3d and S 3p. A shell may have gaps between its marks, so its centre is a mean and needn't be a level. Weight in a distant band can pull a mark far out, and the centre too.", "The shares of the highest filled and the lowest empty state are means over any states that are degenerate with them. Those within 0.3 eV can differ, since a flatter band nearby can outweigh that state.", "The rest of the states lies in shells that aren't named, such as most elements' outer s, or in no orbital, as between the atoms. Most metals' empty p shells aren't projected on, so their neighbours' counts and shares take in part of that weight.", "The remaining notes are on the crystal's structure and ground state.", "r²SCAN can choose the wrong magnetic order, or give one to a crystal that really has none."], "caution": "The crystal's structure or ground state is in some doubt; see the notes after the results.", "values": {"filled_shells": {"K 3p": {"electrons_per_atom": 6.0, "centre_eV": -14.48, "lower_mark_eV": -14.7, "upper_mark_eV": -14.1}, "Mn 3d": {"electrons_per_atom": 5.4, "centre_eV": -2.98, "lower_mark_eV": -4.8, "upper_mark_eV": -1.0}, "Ti 3d": {"electrons_per_atom": 2.7, "centre_eV": -2.6, "lower_mark_eV": null, "upper_mark_eV": -0.2}, "S 3p": {"electrons_per_atom": 4.9, "centre_eV": -3.6, "lower_mark_eV": -5.2, "upper_mark_eV": -1.6}}, "shares_within_0.3_eV_of_the_valence_band_top_percent": {"Ti 3d": 68, "Mn 3d": 15, "S 3p": 14, "the rest": 3}, "shares_within_0.3_eV_of_the_conduction_band_bottom_percent": {"Ti 3d": 71, "Mn 3d": 12, "S 3p": 11, "the rest": 6}, "shares_of_the_highest_filled_state_percent": {"Ti 3d": 65, "S 3p": 17, "Mn 3d": 15, "the rest": 3}, "shares_of_the_lowest_empty_state_percent": {"Ti 3d": 79, "S 3p": 7, "Mn 3d": 6, "the rest": 8}}, "structure": {"cell": {"a": 7.377, "b": 7.398, "c": 10.469, "alpha": 69.49, "beta": 84.59, "gamma": 75.19}, "sites": [["K", "2i", 0.4856, 0.0057, 0.2522], ["K", "2i", 0.4872, 0.5027, 0.2478], ["Mn", "2i", 0.0677, 0.3538, 0.7446], ["Mn", "2i", 0.0723, 0.8529, 0.761], ["Ti", "1a", 0, 0, 0], ["Ti", "1c", 0, 0.5, 0], ["Ti", "2i", 0.002, 0.2456, 0.5107], ["S", "2i", 0.122, 0.3452, 0.2502], ["S", "2i", 0.1306, 0.8459, 0.2489], ["S", "2i", 0.2293, 0.9219, 0.5522], ["S", "2i", 0.2299, 0.2163, 0.9493], ["S", "2i", 0.2342, 0.4241, 0.5435], ["S", "2i", 0.2398, 0.7105, 0.9584]], "relaxed_in": "r²SCAN", "starting_structure": "a calculated one from the Alexandria database"}, "ground_state": {"method": "r²SCAN", "program": "our DFT code", "energy_above_hull_meV_per_atom": 56, "magnetic_order": "ferrimagnetic", "kind_of_order_is_decided_in_this_method": false}, "notes_on_the_results": {"notes": ["Part of Ti 3d lies far down, among the s bands, which pull its lower mark down to −6.9 eV, so that isn't given as a value.", "The highest energy at which K 3p holds most of the states is −14.28 eV, with no empty range between that and the next filled states.", "The remaining notes are on the crystal's structure and ground state.", "The crystal's relaxation began in space group Cmcm with 12 atoms in the primitive cell, and didn't keep that symmetry.", "The magnetic order is undecided, since the runs disagree on how the lowest states rank.", "Against the structure on which the magnetic orders were first compared, the lowest one's relaxation shifts atoms by up to 0.11 Å.", "Calculated moments can open a gap as narrow as this crystal's in one that is really a metal, as r²SCAN's do in TaSe₂, though a real gap may also be wider."]}, "run_times": {"this_property": ["Our DFT code, r²SCAN single point with density of states (24 atoms, 60 k-points, 432-point k-mesh for the density of states, spin-polarised): 8.9 min on 16 vCPUs (Intel Xeon)."]}}